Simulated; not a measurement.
{"formula": "CH5NaO6P2", "space_group": "P2_1/c", "property": "spin–orbit splittings at the band edges", "method": {"name": "r²SCAN with spin–orbit coupling", "program": "dft", "known_error": "In our tests on 11 semiconductors with no atom heavier than tellurium, r²SCAN's split-off energies were typically 5% under the measured ones (in Carrier and Wei, arXiv:cond-mat/0403409), while its gaps are usually too narrow, and its spin splittings have had only one test against measurement (Sakano et al., arXiv:1205.3005)."}, "notes": ["The bands, and so the gap, were made self-consistent with spin–orbit coupling, with no atom moved.", "The crystal has an inversion, which with time reversal keeps every level twofold, so no band's spins are split.", "Coordinates of k are in the reciprocal axes of the conventional cell.", "The remaining notes are on the crystal's structure and ground state.", "The gap in r²SCAN+rVV10 is typically 20 to 30% too narrow, by our tests."], "structure": {"cell": {"a": 7.931, "b": 8.024, "c": 11.272, "beta": 123.01}, "sites": [["Na", "2a", 0, 0, 0], ["Na", "2d", 0.5, 0, 0.5], ["H", "4e", 0.0805, 0.2034, 0.352], ["H", "4e", 0.1754, 0.023, 0.5948], ["H", "4e", 0.2768, 0.7364, 0.5036], ["H", "4e", 0.2807, -0.0295, 0.7742], ["H", "4e", 0.3882, 0.544, 0.739], ["C", "4e", 0.213, 0.0721, 0.697], ["P", "4e", 0.0205, 0.6238, 0.8225], ["P", "4e", 0.4035, 0.2298, 0.7453], ["O", "4e", 0.0233, 0.1784, 0.825], ["O", "4e", 0.1154, 0.7277, 0.4279], ["O", "4e", 0.1556, 0.0262, 0.3748], ["O", "4e", 0.308, 0.1155, 0.1583], ["O", "4e", 0.4556, 0.6495, 0.7979], ["O", "4e", 0.478, 0.7442, 0.0957]], "relaxed_in": "r²SCAN+rVV10", "starting_structure": "a measured one from the Crystallography Open Database"}, "values": {"r²SCAN_gap_without_the_coupling_eV": 6.65, "r²SCAN_gap_with_the_coupling_eV": 6.65, "valence_top_at": "near k = (0.42, 0, −0.67)", "conduction_bottom_at": "Γ", "valence_spin_splitting_meV": 0, "valence_spin_splitting_coefficient_α_eV_Å": 0, "conduction_spin_splitting_meV": 0, "conduction_spin_splitting_coefficient_α_eV_Å": 0}, "ground_state": {"method": "r²SCAN+rVV10", "program": "dft", "energy_above_hull_meV_per_atom": 30, "magnetic_order": "none"}, "notes_on_the_results": {"notes": ["Without the coupling, neither edge is a threefold level that lies clear of the other bands, so no split-off energy is given."]}, "run_times": {"this_property": ["r²SCAN single point, 2 runs (60 atoms): 9 s (18 k-points) and 15 s (60 k-points) on 16 vCPUs (AMD EPYC).", "r²SCAN single point with band energies, 2 runs (60 atoms, 18 k-points): 13 s (bands at 15 k-points) and 27 s (bands at 69 k-points) on 16 vCPUs (AMD EPYC).", "r²SCAN+SOC single point with band energies (60 atoms, 18 k-points, with a search for the band edges over many further k-points): 28 s on 16 vCPUs (AMD EPYC).", "Together these used 25 vCPU-minutes."]}}